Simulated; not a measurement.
{"material": "MoN on GaSb(001)", "family": "semiconductors under one contact", "design": {"semiconductor": "GaSb", "face": "(001)", "contact": "MoN"}, "name": "MoN on GaSb(001)", "semiconductor": "GaSb", "semiconductor_face": "(001)", "contact": "MoN", "contact_structure": "rock salt", "contact_space_group": "Fm-3m", "spin": "none, so any magnetic order is left out", "terminating_element": null, "segregated_element": null, "method": "Periodic cells of alternating semiconductor and contact, each with two interfaces and its own orientation of the contact, which takes the strain. The learned potential PET-MAD chose each cell's endings and arrangement. Our DFT code then relaxed all but the semiconductor's middle in r²SCAN (PAW, 480 eV). A barrier joins r²SCAN's Fermi level to the bulk's HSE06 band edges through the electrostatic potential in that middle, with spin–orbit coupling in the valence edge. It and the interface energy are means of the cell's two interfaces. The interface energy is against the bulk semiconductor and a bulk supercell of the strained contact that is free to distort, at the chemical potentials given, which are in the middle of any range that is left free, and against the pure element for any added atoms. That supercell has the area in which the cell was searched, and is at least 8 Å thick. The interface energy with no reservoir has each cell at the potentials that favour it least, of those that the two crystals allow. A relaxation has settled once its forces are under 0.12 eV/Å and the next step promises under 0.03 eV, or once they are under 0.35 eV/Å and two steps have gained under 0.03 eV.", "check_against_measurements": {"summary": "The calculated electron barriers were compared with 84 published values, for cleanly laid metals and a few silicides on 16 semiconductors, and their difference between two semiconductors under one contact was 0.42 eV off (root mean square), or 0.38 eV without two partly finished cases. Diamond, SiC, GaN and ZnO were then set aside, as their barriers had been 0.6 to 1.2 eV off in separate checks of changing the contact, and on the other eleven it was 0.30 eV off, against 0.58 eV for predicting none, with barriers that were 0.16 eV too low on average, and nearly 0.4 eV on ZnS, ZnTe and CdTe. The difference between two contacts on one III–V crystal was worse than predicting none, and so was that between two nitrides or other such compounds on Si or Ge. On Ge, counting a later comparison, six of the seven contacts that were calculated under 0.35 eV measure 0.49 to 0.60. The ordered alloys, InAs, GaSb, AlSb, AlP, BP, BAs, BeTe, CdSe, the polar faces of CdS, compound contacts on any of these but Si and Ge, hole barriers, interface energies and the effect of changing the face are unchecked.", "properties": {"electron barrier": {"bar": "missed, with an error in a change of 0.42 eV, against a bar of 0.40 and 1.50 for predicting no change, once two partly finished cases are counted", "least_change_taken_as_resolved": "0.45 eV"}}, "failed": {"a barrier's change between two contacts on one III–V crystal": "an error in a change of 0.22 eV, against a bar of 0.40 and 0.17 for predicting no change", "a barrier's change between two nitrides or other such compounds on Si or Ge": "an error in a change of 0.36 eV, against a bar of 0.40 and 0.26 for predicting no change"}}, "notes": ["with one cell, the barrier is that of the arrangement found, and another search could give a different one", "every interface is clean and at 0 K; the search lets the outer 3 to 4 Å of each crystal mix, which for a reactive metal can take up most or all of the contact, as that may be only 11 Å thick", "the search is short and can miss the lowest arrangement, and the barriers have no image lowering or band bending", "the k-mesh is shifted to leave out the zone's centre, so states at a band's very edge aren't sampled; a negative barrier means that the Fermi level lies in the band, and its size is rough", "VASP supplied the band edges' small steps from the k-mesh to the true extrema, and the spin–orbit shift"], "electron_barrier_eV": 0.39, "hole_barrier_eV": 0.15, "hse06_band_gap_eV": 0.54, "interface_energy_J_per_m2": 0.8, "interface_energy_with_no_reservoir_J_per_m2": 0.88, "values_are": "means over the cells", "cells_without_a_result": 0, "barrier_standard_error_eV": 0.15, "barrier_standard_error_is": "from the difference between a cell's two interfaces", "chemical_potentials_against_the_elements_eV": {"Ga": -0.23, "Sb": -0.23, "Mo": -0.08, "N": -0.08}, "cells": [{"contact_face": "(100)", "contact_strains_percent": [0.3, 0.3], "area_angstrom2": 37.6, "formula": "Ga13Mo22N24Sb14", "electron_barrier_eV": 0.39, "hole_barrier_eV": 0.15, "interface_energy_J_per_m2": 0.8, "rough_electron_barriers_at_the_semiconductors_upper_and_lower_faces_from_the_field_in_its_middle_eV": [0.54, 0.24], "k_mesh": [4, 4, 1], "largest_force_eV_per_angstrom": 0.104, "relaxation_settled": true, "thickest_mixed_layer_angstrom": 0.0, "contact_atoms": 46, "contact_atoms_over_3.6_angstrom_from_the_semiconductors": 34, "structure_from_the_learned_potential": {"lattice_angstrom": [[4.336, 4.336, 0.0], [-4.336, 4.336, 0.0], [0.495, -2.093, 34.714]], "species": ["N", "N", "Mo", "N", "N", "Mo", "Mo", "Mo", "Mo", "Mo", "N", "Mo", "N", "N", "N", "Ga", "Sb", "Sb", "Ga", "Ga", "Sb", "Sb", "Ga", "Ga", "Sb", "Sb", "Ga", "Ga", "Sb", "Sb", "Ga", "Ga", "Sb", "Sb", "Ga", "Ga", "Sb", "Sb", "Ga", "Ga", "Sb", "Sb", "N", "N", "Mo", "Mo", "N", "N", "Mo", "Mo", "Mo", "Mo", "Mo", "N", "N", "N", "N", "N", "N", "N", "N", "Mo", "Mo", "Mo", "Mo", "N", "N", "N", "N", "Mo", "Mo", "Mo", "Mo"], "cartesian_positions_angstrom": [[-0.327, 2.17, -15.088], [-2.586, 4.133, -15.058], [1.817, 6.213, -14.847], [1.721, 4.079, -14.998], [-0.347, 6.523, -14.995], [3.847, 4.329, -14.794], [1.889, 1.88, -14.725], [-0.468, 4.392, -14.774], [-0.365, 2.185, -13.052], [2.062, 4.527, -12.87], [1.89, 6.554, -12.853], [-2.266, 4.25, -12.864], [4.182, 4.457, -12.815], [-0.13, 4.244, -12.788], [1.818, 2.197, -12.73], [-2.204, 6.455, -10.827], [2.177, 4.609, -9.989], [-2.154, 3.975, -9.97], [-4.326, 4.349, -8.456], [0.006, 4.352, -8.451], [0.021, 2.179, -6.901], [-0.019, 6.516, -6.9], [-2.168, 2.168, -5.366], [2.168, 2.168, -5.366], [-2.168, 4.336, -3.833], [2.168, 4.336, -3.833], [0.0, 0.0, -2.3], [0.0, 4.336, -2.3], [0.0, 2.168, -0.766], [0.0, 6.504, -0.766], [-2.168, 2.168, 0.766], [2.168, 2.168, 0.766], [-2.168, 4.336, 2.3], [2.168, 4.336, 2.3], [0.0, 0.0, 3.833], [0.0, 4.336, 3.833], [0.0, 2.168, 5.366], [0.0, 6.504, 5.366], [-2.171, 2.166, 6.929], [2.168, 2.159, 6.929], [1.522, 4.328, 8.387], [-1.511, 4.327, 8.383], [1.99, 2.168, 11.073], [-0.05, 4.448, 11.143], [1.993, 4.34, 11.165], [-2.083, 4.369, 11.168], [-2.137, 2.187, 11.091], [-0.079, 0.207, 11.113], [-0.086, 2.356, 11.356], [4.024, 4.331, 13.008], [-2.168, 6.462, 13.082], [-0.335, 4.482, 13.161], [2.167, 6.371, 13.085], [-0.032, 6.547, 13.297], [-2.455, 4.321, 13.356], [-0.025, 2.126, 13.399], [1.919, 4.273, 13.414], [2.012, 2.302, 15.417], [-0.249, 4.168, 15.374], [-0.246, -0.161, 15.417], [-2.327, 2.299, 15.371], [-0.137, 6.339, 15.502], [1.867, 4.48, 15.576], [-2.457, 4.477, 15.564], [-0.136, 1.991, 15.554], [-2.033, 4.18, 17.68], [0.166, 2.321, 17.665], [0.171, 6.657, 17.634], [2.297, 4.179, 17.652], [0.126, 4.498, 17.506], [2.4, 1.959, 17.457], [-1.956, 1.97, 17.446], [0.156, 0.174, 17.47]]}, "structure_relaxed_in_r2scan": {"lattice_angstrom": [[4.336, 4.336, 0.0], [-4.336, 4.336, 0.0], [0.468, -2.169, 34.66]], "species": ["N", "N", "Mo", "N", "N", "Mo", "Mo", "Mo", "Mo", "Mo", "N", "Mo", "N", "N", "N", "Ga", "Sb", "Sb", "Ga", "Ga", "Sb", "Sb", "Ga", "Ga", "Sb", "Sb", "Ga", "Ga", "Sb", "Sb", "Ga", "Ga", "Sb", "Sb", "Ga", "Ga", "Sb", "Sb", "Ga", "Ga", "Sb", "Sb", "N", "N", "Mo", "Mo", "N", "N", "Mo", "Mo", "Mo", "Mo", "Mo", "N", "N", "N", "N", "N", "N", "N", "N", "Mo", "Mo", "Mo", "Mo", "N", "N", "N", "N", "Mo", "Mo", "Mo", "Mo"], "cartesian_positions_angstrom": [[-0.307, 2.027, -15.028], [-2.664, 4.05, -15.003], [1.884, 6.122, -14.752], [1.656, 4.034, -14.962], [-0.391, 6.443, -14.961], [3.726, 4.261, -14.67], [1.896, 1.774, -14.674], [-0.59, 4.297, -14.718], [-0.485, 2.23, -12.986], [1.95, 4.506, -12.787], [1.746, 6.533, -12.786], [-2.358, 4.224, -12.821], [4.072, 4.415, -12.759], [-0.225, 4.282, -12.735], [1.762, 2.183, -12.711], [-2.104, 6.309, -10.841], [2.178, 4.396, -9.948], [-2.142, 3.881, -9.914], [-4.302, 4.364, -8.427], [0.014, 4.356, -8.408], [0.015, 2.19, -6.884], [-0.014, 6.533, -6.891], [-2.168, 2.168, -5.366], [2.168, 2.168, -5.366], [-2.168, 4.336, -3.833], [2.168, 4.336, -3.833], [0.0, 0.0, -2.3], [0.0, 4.336, -2.3], [0.0, 2.168, -0.766], [0.0, 6.504, -0.766], [-2.168, 2.168, 0.766], [2.168, 2.168, 0.766], [-2.168, 4.336, 2.3], [2.168, 4.336, 2.3], [0.0, 0.0, 3.833], [0.0, 4.336, 3.833], [0.0, 2.168, 5.366], [0.0, 6.504, 5.366], [-2.168, 2.2, 6.922], [2.17, 2.197, 6.919], [1.513, 4.358, 8.368], [-1.491, 4.36, 8.374], [1.922, 2.16, 11.115], [-0.087, 4.456, 11.146], [1.943, 4.322, 11.149], [-2.123, 4.314, 11.14], [-2.265, 2.17, 11.066], [-0.156, 0.105, 11.093], [-0.189, 2.346, 11.357], [3.893, 4.272, 12.948], [-2.252, 6.143, 13.058], [-0.45, 4.294, 13.119], [2.098, 6.161, 13.03], [-0.215, 6.399, 13.345], [-2.547, 4.09, 13.369], [-0.1, 2.001, 13.387], [1.826, 4.129, 13.426], [1.881, 2.143, 15.419], [-0.319, 4.031, 15.433], [-0.316, -0.3, 15.438], [-2.456, 2.137, 15.384], [-0.295, 6.196, 15.546], [1.816, 4.334, 15.576], [-2.518, 4.327, 15.554], [-0.294, 1.849, 15.59], [-2.073, 4.045, 17.648], [0.061, 2.148, 17.643], [0.057, 6.481, 17.646], [2.249, 4.045, 17.658], [0.119, 4.38, 17.462], [2.278, 1.828, 17.422], [-2.081, 1.834, 17.421], [0.146, 0.051, 17.424]]}}], "notes_on_the_results": {"notes": ["at this strain the contact's ideal crystal is unstable, and distorts in the cell as it does in the bulk; the interface energy is rough, since a thin film needn't distort just as that bulk does, and each 0.03 eV an atom between them is worth about 0.3 J/m², or 37% of the interface energy", "the search could add or remove atoms at the chemical potentials given, as if from a reservoir, and the interface energy includes what that gained; had the two crystals been their only source, with pure elements left over, the same cells would give 0.88 J/m², or less if those elements reacted in turn", "the learned potential has this contact's own cell up to 44% from r²SCAN's, so its choice of cells is less sure", "the calculated gap is 0.2 to 0.4 eV narrower than the measured one"]}, "run_times": ["structure search with the learned potential PET-MAD (73 atoms): 494 s on 16 vCPUs (AMD EPYC).", "r²SCAN relaxation in our DFT code (73 atoms): 164 s on 16 vCPUs (Intel Xeon).", "r²SCAN single point in our DFT code (73 atoms): 182 s on 16 vCPUs (AMD EPYC).", "relaxation of the strained bulk contact with the learned potential PET-MAD (2 atoms): 13 s on 4 vCPUs (AMD EPYC).", "relaxations of a shaken bulk supercell with the learned potential PET-MAD (32 atoms): 42 s on 16 vCPUs (AMD EPYC).", "r²SCAN relaxation of a bulk supercell of the contact in our DFT code (32 atoms): 13 s on 16 vCPUs (AMD EPYC).", "r²SCAN single point of a bulk supercell of the contact in our DFT code, 2 runs (32 atoms): 18 to 34 s each on 16 vCPUs (Intel Xeon).", "r²SCAN single points of the bulk references in our DFT code (2 atoms): 6 s on 16 vCPUs (AMD EPYC)."]}